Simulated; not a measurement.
{"material": "amorphous Ge₇₃Si₁₁Zn₁₀Ti₆ oxide", "family": "optical oxide films and glasses", "design": {"base": "Ge", "second": "Ti", "second_percent": 6, "third": "Si", "third_percent": 11, "fourth": "Zn", "fourth_percent": 10}, "nominal_atomic_percent": {"Ge": 25.17, "O": 65.52, "Si": 3.79, "Ti": 2.07, "Zn": 3.45}, "method": "One cell of this glass, which learned potentials quenched from the melt and DFT then relaxed. One cell's values scatter about the glass's. Springs kept the hot anions from pairing. So fast a quench leaves more disorder than a real glass has, and the composition may really crystallise or unmix. VASP then calculated the cells in r²SCAN+rVV10 at one k-point, without spin. A cell counts as relaxed if no force is over 0.15 eV/Å. A learned potential proposes how the ions follow a strain or a field, and directions in which it slides are pinned. That can leave one cell's modulus a fifth too high. The moduli are Voigt's averages, an upper bound. Neighbours are counted within 1.32 times the cation's usual distance to its three nearest anions, and their means are over the cations. The mean bond length averages each kind of bond's median. The formation energy is from the elements' crystals and molecules, whose runs had their own cutoff and k-meshes, with no correction. The electrons' responses are plain r²SCAN's. The spectrum is of independent electrons on a finer mesh, with the empty bands raised by HSE06's shift. Tauc's line is fitted where α is 30,000 to 200,000 per cm, and no gap is given where it ends well below the cells' lowest transitions. The index is at 633 nm, from ε∞ in a finite field, with that spectrum's dispersion.", "check_against_measurements": {"summary": "Against measurements on dense films and bulk glasses of oxides and oxynitrides, this method's mean error, and its root-mean-square error in a change, were: density 1% low and 5% (45 cases); Young's modulus 18% low and 21% (29 cases); index 1% high and 3% (34 cases); dielectric constant κ 3% low and 37% (76 cases); Tauc gap 13% low and 23% (31 cases, and 1 with no value). Over amorphous materials of all sorts, they were 1% high and 2% for 50 bond lengths, and 1% high and 13% for 53 coordination numbers. No formation energy or thermal conductivity was compared.", "properties": {"density": {"bar": "met", "least_change_taken_as_resolved": "12%"}, "Young's modulus": {"bar": "missed, with an error in a change of 21% (23% among films), against a bar of 11% and 64% for predicting no change", "least_change_taken_as_resolved": "26%"}, "refractive index": {"bar": "missed, with an error in a change of 4.1% among films, against a bar of 3.5% and 19% for predicting no change", "least_change_taken_as_resolved": "7%"}, "dielectric constant κ": {"bar": "missed, with an error in a change of 37% (45% among films), against a bar of 15% and 90% for predicting no change", "least_change_taken_as_resolved": "57%"}, "Tauc gap": {"bar": "missed, with an error in a change of 23%, against a bar of 9% and 39% for predicting no change", "least_change_taken_as_resolved": "26%"}, "mean bond length": {"bar": "missed, with an error in a change of 2.7% among films, against a bar of 2% and 22% for predicting no change", "least_change_taken_as_resolved": "4%"}, "mean coordination number": {"bar": "missed, with an error in a change of 13% (15% among films), against a bar of 10% and 69% for predicting no change", "least_change_taken_as_resolved": "17%"}}}, "atoms_in_the_cell": {"Ge": 25, "O": 64, "Si": 3, "Ti": 2, "Zn": 4}, "density_g_per_cm3": 3.716, "youngs_modulus_gpa": 51.749, "mean_coordination": 4.088, "mean_bond_length_angstrom": 1.772, "formation_energy_ev_per_atom": -1.913, "static_dielectric_constant": 7.314, "refractive_index": 1.686, "tauc_gap_ev": 4.481, "bulk_modulus_gpa": 37.044, "shear_modulus_gpa": 20.419, "electronic_dielectric_constant": 2.777, "hse06_gap_between_levels_at_gamma_ev": 4.42, "failures": [], "structure_from_the_learned_potential": {"cubic_cell_side_angstrom": 11.465, "positions_angstrom": {"Ge": [[8.867, 3.75, 8.519], [3.716, 4.435, 3.974], [0.563, 8.891, 4.433], [4.817, 6.918, 2.289], [5.196, 9.299, 4.552], [10.343, 9.073, 1.684], [7.256, 2.039, 6.634], [9.1, 11.267, 3.467], [10.639, 6.043, 7.528], [6.613, 7.484, 6.516], [6.948, 2.285, 3.38], [3.774, 9.519, 0.65], [4.318, 2.29, 5.97], [0.93, 0.397, 8.004], [6.401, 9.969, 10.941], [3.497, 6.435, 9.872], [0.75, 3.703, 3.949], [0.233, 3.167, 7.01], [2.491, 11.07, 5.529], [9.34, 11.187, 6.812], [0.965, 5.191, 11.244], [4.318, 5.229, 6.923], [9.925, 3.469, 11.392], [9.329, 7.118, 4.855], [5.971, 11.267, 2.309]], "O": [[4.411, 10.449, 1.98], [9.282, 8.172, 9.741], [0.234, 8.488, 2.69], [10.977, 0.236, 7.003], [0.809, 1.092, 1.077], [7.33, 7.777, 8.075], [3.31, 5.43, 5.432], [2.42, 3.374, 3.571], [9.778, 7.62, 0.918], [8.787, 3.088, 10.109], [4.934, 3.359, 4.66], [7.364, 3.483, 7.665], [2.635, 7.923, 10.047], [8.905, 11.023, 5.152], [2.951, 1.331, 5.489], [4.997, 7.717, 3.805], [2.542, 5.084, 10.467], [7.194, 3.701, 2.499], [1.813, 7.964, 5.116], [6.415, 10.215, 3.698], [9.616, 5.935, 6.127], [0.583, 4.921, 7.186], [9.065, 9.705, 2.675], [11.415, 6.438, 10.408], [2.169, 10.867, 7.254], [6.709, 8.37, 0.073], [6.289, 6.328, 1.464], [0.762, 11.372, 9.648], [3.873, 7.818, 1.126], [2.137, 10.022, 0.453], [5.897, 5.875, 6.557], [4.053, 5.391, 2.604], [5.547, 8.833, 6.207], [5.643, 1.335, 6.556], [5.146, 6.386, 10.437], [7.75, 6.114, 10.743], [7.372, 10.091, 9.505], [7.836, 0.788, 2.784], [1.274, 2.132, 7.947], [0.319, 2.73, 5.338], [0.034, 7.512, 7.683], [10.418, 8.481, 5.07], [6.798, 11.113, 0.726], [10.04, 2.983, 7.48], [7.675, 7.586, 5.127], [9.574, 4.999, 0.711], [4.08, 3.519, 7.238], [11.286, 3.108, 2.624], [0.111, 3.689, 10.796], [3.526, 6.202, 8.104], [3.786, 10.272, 4.741], [10.599, 0.568, 3.026], [4.667, 9.965, 10.66], [7.691, 2.414, 4.99], [10.802, 10.191, 0.441], [9.408, 6.347, 3.288], [5.469, 1.398, 2.914], [0.478, 5.392, 4.226], [9.809, 2.019, 0.884], [9.546, 5.394, 8.779], [1.1, 5.588, 1.428], [1.03, 10.594, 4.643], [8.204, 0.857, 7.487], [9.123, 9.663, 7.594]], "Si": [[6.432, 6.793, 11.331], [8.256, 8.944, 8.746], [11.014, 1.675, 1.923]], "Ti": [[0.819, 11.102, 11.45], [9.523, 6.719, 10.823]], "Zn": [[1.011, 7.713, 9.231], [11.203, 6.229, 2.5], [1.48, 6.23, 5.682], [8.226, 5.209, 2.193]]}}, "structure_relaxed_by_dft": {"cubic_cell_side_angstrom": 11.361, "positions_angstrom": {"Ge": [[8.75, 3.742, 8.46], [3.684, 4.361, 3.911], [0.592, 8.823, 4.374], [4.795, 6.837, 2.258], [5.151, 9.212, 4.51], [10.231, 8.997, 1.67], [7.186, 2.015, 6.59], [8.944, 11.141, 3.448], [10.564, 6.019, 7.488], [6.556, 7.432, 6.477], [6.8, 2.282, 3.363], [3.704, 9.361, 0.558], [4.264, 2.254, 5.957], [0.954, 0.396, 7.946], [6.326, 9.922, 10.785], [3.487, 6.383, 9.785], [0.716, 3.705, 3.916], [0.243, 3.147, 6.976], [2.468, 10.975, 5.477], [9.277, 11.1, 6.763], [0.991, 5.088, 11.134], [4.287, 5.191, 6.86], [9.826, 3.4, 11.302], [9.246, 7.059, 4.812], [5.891, 11.153, 2.262]], "O": [[4.387, 10.24, 1.913], [9.258, 8.12, 9.678], [0.257, 8.425, 2.637], [10.907, 0.294, 6.915], [0.832, 1.093, 1.133], [7.287, 7.704, 8.036], [3.281, 5.363, 5.364], [2.371, 3.328, 3.495], [9.744, 7.507, 0.92], [8.662, 3.045, 10.035], [4.911, 3.305, 4.631], [7.247, 3.479, 7.603], [2.651, 7.888, 10.01], [8.746, 10.924, 5.135], [2.86, 1.355, 5.486], [4.925, 7.615, 3.79], [2.569, 4.999, 10.356], [7.049, 3.689, 2.463], [1.875, 7.94, 5.067], [6.382, 10.1, 3.639], [9.512, 5.887, 6.106], [0.613, 4.9, 7.157], [8.926, 9.569, 2.666], [0.008, 6.359, 10.291], [2.175, 10.728, 7.209], [6.656, 8.316, 0.019], [6.301, 6.298, 1.447], [0.735, 11.234, 9.573], [3.832, 7.661, 1.056], [2.059, 9.884, 0.473], [5.874, 5.808, 6.484], [4.086, 5.274, 2.528], [5.461, 8.764, 6.184], [5.584, 1.273, 6.519], [5.145, 6.281, 10.304], [7.718, 6.034, 10.611], [7.342, 10.051, 9.383], [7.716, 0.797, 2.743], [1.295, 2.133, 7.938], [0.319, 2.717, 5.304], [0.078, 7.491, 7.597], [10.351, 8.41, 5.024], [6.719, 11.062, 0.675], [9.931, 2.994, 7.415], [7.606, 7.58, 5.087], [9.506, 4.938, 0.726], [4.041, 3.489, 7.217], [11.094, 3.086, 2.635], [0.112, 3.603, 10.672], [3.485, 6.208, 8.005], [3.794, 10.272, 4.651], [10.471, 0.514, 3.032], [4.593, 9.875, 10.475], [7.616, 2.404, 4.946], [10.629, 10.156, 0.44], [9.292, 6.277, 3.254], [5.333, 1.364, 2.895], [0.462, 5.398, 4.197], [9.703, 1.931, 0.872], [9.47, 5.375, 8.748], [1.115, 5.477, 1.429], [1.011, 10.536, 4.576], [8.151, 0.866, 7.475], [9.114, 9.556, 7.517]], "Si": [[6.412, 6.734, 11.197], [8.229, 8.876, 8.675], [10.892, 1.634, 1.947]], "Ti": [[0.788, 11.022, 0.015], [9.482, 6.627, 10.701]], "Zn": [[1.028, 7.72, 9.161], [11.06, 6.167, 2.411], [1.484, 6.22, 5.668], [8.092, 5.184, 2.159]]}}, "run_times": ["melt and quench on the learned potential PET-MAD-S 1.6 (with VASP's single points, to correct its pressure), 6 runs (98 to 101 atoms): 6,044 to 10,186 s each on 4 vCPUs (AMD EPYC).", "r²SCAN+rVV10 relaxation in VASP, 6 runs (98 to 101 atoms): 1,081 to 2,804 s each on 16 vCPUs (AMD EPYC, Intel Xeon).", "r²SCAN response to a field in VASP, 4 runs (98 to 101 atoms): 2,282 to 3,815 s each on 16 vCPUs (AMD EPYC, Intel Xeon).", "r²SCAN response to a field in VASP (again, by damped steps, as the Born charges had missed their sum rule), 2 runs (98 to 99 atoms): 1,958 to 4,912 s each on 16 vCPUs (AMD EPYC, Intel Xeon).", "r²SCAN+rVV10 force constants in VASP, 4 runs (98 to 101 atoms): 957 to 1,705 s each on 16 vCPUs (AMD EPYC, Intel Xeon).", "r²SCAN+rVV10 elastic constants in VASP, 6 runs (98 to 101 atoms): 1,988 to 3,725 s each on 16 vCPUs (AMD EPYC, Intel Xeon).", "HSE06 levels in VASP, 4 runs (98 to 101 atoms): 295 to 462 s each on 16 vCPUs (AMD EPYC).", "r²SCAN optical spectrum in VASP, 4 runs (98 to 101 atoms): 632 to 1,523 s each on 16 vCPUs (AMD EPYC, Intel Xeon)."]}